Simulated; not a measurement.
{"formula": "Ta2InC", "space_group": "P6_3/mmc", "property": "electric field gradients and quadrupole couplings", "method": {"name": "r²SCAN", "program": "dft", "known_error": "In our tests on 74 crystals, 83 quadrupole couplings of various elements lay typically 10% from the measured ones, and within 25% four times in five, though small ones can be far off."}, "notes": ["The gradients are for atoms at rest. Vzz is the tensor's principal value of largest size. A coupling is the size of eQVzz/h, for the isotope's tabulated quadrupole moment Q (Stone, IAEA, INDC(NDS)-0833, 2021).", "Spin–orbit coupling is left out, which can move the gradients at and beside Ta and In. In our tests it moved some heavy elements' by next to nothing, and Bi's in Bi₂Se₃ by over half."], "caution": "Some of these results are doubtful; see the notes after them.", "values": {"sites": {"Ta": {"Vzz_1e21_V_per_m2": 11.3, "asymmetry": 0.0, "isotope": "181Ta", "quadrupole_coupling_size_MHz": 868, "highest_NQR_line_MHz": 186}, "In": {"Vzz_1e21_V_per_m2": -19.5, "asymmetry": 0.0, "Vzz_axis": "along c", "isotope": "115In", "quadrupole_coupling_size_MHz": 364, "highest_NQR_line_MHz": 60.6}, "C": {"Vzz_1e21_V_per_m2": 0.16, "asymmetry": 0.0}}}, "structure": {"cell": {"a": 3.15, "c": 14.448}, "sites": [["Ta", "4f", "1/3", "2/3", 0.5833], ["In", "2c", "1/3", "2/3", 0.25], ["C", "2a", 0, 0, 0]], "relaxed_in": "r²SCAN", "starting_structure": "a calculated one from the Alexandria database"}, "ground_state": {"method": "r²SCAN", "program": "dft", "energy_above_hull_meV_per_atom": 59, "magnetic_order": "none"}, "notes_on_the_results": {"notes": ["By Löwdin's projections, In's p orbital along the axis of Vzz holds 1.01 electrons, and the two across it 0.67 each on average. These counts move charge from anions to cations, so they compare only between sites with like neighbours, and to about 0.03 electron. In our tests such counts followed large changes of a gradient, but not always those of about 10%.", "At Ta and C, a coarser mesh of k-points may change the gradient by up to a quarter, or by 0.04 × 10²¹ V/m² where it is small."]}, "run_times": {"this_property": ["r²SCAN single point with electric field gradients (8 atoms, 4,056 k-points): 5 s on 16 vCPUs (AMD EPYC).", "r²SCAN single point with electric field gradients (8 atoms, 2,000 k-points): 7 s on 4 vCPUs (AMD EPYC).", "r²SCAN single point (8 atoms, 1,024 k-points): 15 s on 4 vCPUs (AMD EPYC).", "Together these used 2.8 vCPU-minutes."]}}